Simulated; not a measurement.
{"formula": "La4PdSi3", "space_group": "Pmm2", "property": "magnetic ground state among collinear orders", "method": {"name": "r²SCAN", "program": "dft", "known_error": "On metals with no moment on V to Ni or in an f shell in our tests, it told rightly whether a magnet has a net moment or is an antiferromagnet in 4 of 7, gave moments to 7 of 18 that have no magnetic order, and made weak magnets' moments several times too large. Its competing phases and elements may have used any of our builds. Put on one zero, their energies agreed within 0.13 meV per atom in nine of ten, but about one magnetic run in fifty ended in another state."}, "notes": ["The moments are spins alone, and a site's is that within a sphere whose radius is about 0.4 of its atom's shortest bond.", "A label such as La1 counts that element's sites, in the structure's order.", "The polarisation is averaged over about 0.1 eV."], "caution": "Some of these results are doubtful; see the notes after them.", "structure": {"cell": {"a": 4.117, "b": 4.446, "c": 11.428}, "sites": [["La", "1a", 0, 0, 0], ["La", "1b", 0, 0.5, 0.497], ["La", "1c", 0.5, 0, 0.284], ["La", "1d", 0.5, 0.5, 0.7764], ["Pd", "1a", 0, 0, 0.708], ["Si", "1b", 0, 0.5, 0.205], ["Si", "1c", 0.5, 0, 0.5726], ["Si", "1d", 0.5, 0.5, 0.0771]], "relaxed_in": "r²SCAN", "starting_structure": "a calculated one from the Alexandria database"}, "values": {"magnetic_order": "ferrimagnetic", "kind_of_order_is_decided_in_this_method": false, "net_moment_μB_per_formula_unit": 0.09, "magnetisation_T": 0.005, "site_moments_μB": {"La1": -0.11, "La2": 0.14, "La3": 0.15, "La4": -0.1, "Si2": -0.03}, "spin_polarisation_at_fermi_level_percent": 33, "list_of_orders": [{"order": "parallel spins on La3 with La1 and La4 opposed", "energy_meV_per_magnetic_atom": -1.8}, {"order": "parallel spins", "energy_meV_per_magnetic_atom": 0}, {"order": "spins opposed in all of the La2–La3 pairs at 9.49 Å", "energy_meV_per_magnetic_atom": 0.9}, {"order": "parallel spins with another filling of the orbitals", "energy_meV_per_magnetic_atom": 6.0}]}, "ground_state": {"method": "r²SCAN", "program": "dft", "energy_above_hull_meV_per_atom": 53}, "notes_on_the_results": {"notes": ["By their coarse meshes of k-points, the list's energies can be several meV off.", "The magnetic order is undecided, since the lowest states are too close to rank with confidence. One of them has a net moment of 1.6 μB per formula unit, and the values are for another. Spins are opposed in all of the La2–La4 pairs at 3.80 Å and in all of the La1–La3 pairs at 3.84 Å. DFT often gives a metal weak moments that the real one lacks, so this one's may not be real.", "No state is clearly lower than this one, of those found from nine collinear starts. The list's distances and energies, per La, are from rougher runs with fewer k-points, on the structure relaxed from parallel spins. The lowest of them is this state. The list leaves out the state without moments, which lies at +19.8. One rougher run, whose opposed spins are slight within the atomic spheres, ended 1.2 meV per La above parallel spins, and isn't counted among the other states."]}}